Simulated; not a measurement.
{"formula": "V8Pt", "space_group": "I4/mmm", "property": "optical response and colour of a metal", "method": {"name": "r²SCAN", "program": "dft", "known_error": "In our tests on 21 metals, its reflectance near 633 nm missed the measured one by 4 percentage points in the median, but by 19 to 28 in copper, TiN and AuAl₂, and in an earlier test by 38 in VN."}, "notes": ["The spectrum is that of independent particles, without local fields or spin–orbit coupling. The free electrons' damping isn't calculated, but taken as 0.1 eV. The transitions between bands are smeared by 0.1 eV, and their lifetimes, which would smooth peaks and dips, are left out.", "A reflectance is a flat surface's at normal incidence, and the colour is that of its mirror reflection in daylight. They and ε are means over polarisations. The film is free-standing and has that mean ε, and the sunlight is AM1.5G. The sphere is far smaller than the wavelength, and a value for a range is a mean over photon energy. The dip is the lowest clear local minimum from 390 to 750 nm, and its place is only rough.", "The lowest plasmon is taken as the first energy at which ε₁ rises through zero with an ε₂ under 2, or under 5 if that zero is sharp. The strongest peak of energy loss can lie far higher. Over 8 eV ε₁ often grazes zero, so the plasmon can be many eV wide, and another zero could have counted. Its energy hasn't been tested against measurement."], "structure": {"cell": {"a": 8.892, "c": 3.046}, "sites": [["V", "8h", 0.3289, 0.3289, 0], ["V", "8i", 0.334, 0, 0], ["Pt", "2a", 0, 0, 0]], "relaxed_in": "r²SCAN", "starting_structure": "a calculated one from the Alexandria database"}, "values": {"unscreened_plasma_energy_of_free_electrons_eV": 4.6, "least_unscreened_plasma_energy_over_polarisations_eV": 4.03, "polarisation_of_plasmon_and_onset": "along c", "lowest_plasmon_eV": 10.55, "interband_onset_eV": null, "reflectance_percent": {"450 nm": 54, "550 nm": 55, "633 nm": 61, "650 nm": 62}, "permittivity_at_633_nm": {"ε1": -4.8, "ε2": 25}, "dip_in_reflectance": {"wavelength_nm": 520, "reflectance_percent": 54}, "interband_ε2": {"0.5 eV": 103, "0.75 eV": 66, "1 eV": 50, "1.25 eV": 42, "1.5 eV": 33, "2 eV": 24, "3 eV": 25, "5 eV": 8.8}, "plasmonic_quality_−ε1/ε2_at_633_nm": 0.19, "colour_CIELAB": {"L*": 80, "a*": 3, "b*": 2, "C*": 4}, "sunlight_absorbed_by_an_opaque_piece_percent": 35, "daylight_through_a_10_nm_film_percent": 19, "width_of_hyperbolic_range_eV": 0.0, "absorption_of_a_small_sphere_in_water_um2_per_um3": {"400 to 700 nm": 10, "700 to 1350 nm": 3.8}, "mean_interband_ε2_from_800_to_2500_nm": 54}, "ground_state": {"method": "r²SCAN", "program": "dft", "energy_above_hull_meV_per_atom": 24, "magnetic_order": "none"}, "notes_on_the_results": {"notes": ["The free electrons' plasma energy is 4.60 eV (4.0 across c and 5.6 along c). The plasmon is given for light polarised along c, where the crystal conducts best. That polarisation's ε₁ first rises through zero at 2.14 eV, but with an ε₂ of 22 that is too damped to count as a plasmon. The lowest zero that is sharp, or has little loss, is the plasmon at 10.55 eV.", "Up to 8 eV, the mean ε₂ of the transitions between bands has local peaks of 29 at 3.5 eV and 5.7 at 7.0 eV. For light polarised along c, the ε₂ of the transitions between bands is already over 1 at 0.3 eV, the lowest energy that is looked at, so no onset is given. A clear window, in which it stays under 1 just above the plasmon, is looked for only where the plasmon lies under 5 eV.", "The absorption of a small sphere of it in water has no strong, clear peak between 0.5 and 5 eV, but rises to 42 μm² per μm³ by 5 eV. The sphere's plasmon needs ε₁ near −3.5 and a small ε₂.", "From 3.12 eV to 3.36 eV, ε₁ is negative for one polarisation and positive for another, and that is the widest of several such stretches. But to count as hyperbolic it has to be larger in size than ε₂ in both, and no such range is 0.05 eV wide. Within that stretch it comes nearest at 3.26 eV, where ε is 1.6 + 27i across c and −1.6 + 27i along c."]}, "run_times": {"this_property": ["r²SCAN single point with independent-particle optics (9 atoms, 648 k-points, 84 empty bands): 12 min on 4 vCPUs (AMD EPYC)."]}}